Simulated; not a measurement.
{"series": "A molecule breaks one of a surface atom's bonds (the proton's relay: none; the surface: α-cristobalite SiO₂(101) with 4.9 NH₂ per nm²; the site: 1; the bond: to *O (a back bond); the atom's end groups: F₂; the atom's bonds to the solid: 2; the earlier steps: 1 × HF)", "what_changes": "the etchant", "about": "These values are gathered from the members' own records, and the series may have further members that aren't given here. A pair of members is compared in the methods that have both. The methods disagree on it if two put it in opposite orders, each by more than any stated margin, and it's otherwise too close to tell if one is within that margin. Signs are counted likewise. A percentage is null where the mean size is within the margin. Agreement between methods doesn't show that they're right.", "quantities": [{"quantity": "the barrier from the lowest earlier minimum on the surface to the saddle, in eV", "methods_and_checks": ["Plane-wave PAW DFT on slabs in VASP 6.6.1, with no zero-point terms. A learned potential proposed the structures, r²SCAN+rVV10 converged them, and any other method is a single point on those. Where 17 saddles from the same search were set against experiments, mostly for small molecules on silicon and metals, r²SCAN+rVV10's energy from the gas was off by 0.38 eV on average (70% of their mean size), and too low in 16. Against seven measured activation energies of eliminations from silanes, halodisilanes and germanes in the gas, r²SCAN+rVV10 with zero-point terms was off by 0.18 eV on average (8%), and missed our mark on the changes between like reactions (0.28 eV off, or about 100% of their mean size). On those molecules ωB97M-V (7%) and CCSD(T) (5%) met our marks. The highest step of one atom's removal didn't predict the measured activation energies of eight whole etches of Si and SiO₂, and missed our mark. Three of those, all by halogens or their atoms, had a stage for which no path to a stable product was found, and the other five were off by 0.8 eV on average (about 80%). These checks, and any counts of repeated searches, are from calculations in our DFT code, another code. The quickest 26 of 28 steps that were searched afresh in both codes had the same sort of outcome, though in one a search found only a part of the path. Their r²SCAN+rVV10 barriers and other energies differed by a mean 0.018 eV (under 2%), and by at most 0.05 eV but for two reaction energies (0.13 and 0.28 eV), whose searches probably found different products. The other 2 weren't compared. RPBE has no dispersion term, so can put a state that dispersion binds, as it does a large adsorbed molecule, far too high. The methods' agreement is therefore also counted without it. A value “on a cluster” is a hybrid's on the slab, corrected to the named method on a cluster that is cut from it, and so isn't independent of that hybrid's."], "members": [{"member": "HCl", "note": "Its own record lists a doubt. In its adsorbed complex a proton is shared or has passed to a base.", "r²SCAN+rVV10": 1.62, "CCSD(T) on a cluster": 1.71, "HSE06-D3(BJ)": 1.67, "rev-vdW-DF2": 1.56, "RPBE": 1.74, "ωB97M-V on a cluster": 1.61}, {"member": "HF", "note": "Its own record lists a doubt.", "r²SCAN+rVV10": 1.35, "CCSD(T) on a cluster": 1.54, "HSE06-D3(BJ)": 1.44, "rev-vdW-DF2": 1.34, "RPBE": 1.59, "ωB97M-V on a cluster": 1.41}, {"member": "H₂O", "note": "Its own record lists a doubt.", "r²SCAN+rVV10": 1.29, "CCSD(T) on a cluster": 1.53, "HSE06-D3(BJ)": 1.37, "rev-vdW-DF2": 1.24, "RPBE": 1.47, "ωB97M-V on a cluster": 1.42}], "agreement": {"margin": 0.03, "all methods but CCSD(T) on a cluster and RPBE and ωB97M-V on a cluster": {"on_each_member's_sign": {"agree": 3, "disagree": 0}, "on_each_pair's_order": {"agree": 3, "disagree": 0}}, "all methods": {"on_each_member's_sign": {"agree": 3, "disagree": 0}, "on_each_pair's_order": {"agree": 2, "disagree": 0, "too_close_to_tell": 1}}, "HSE06-D3(BJ) against r²SCAN+rVV10": {"on_each_member's_sign": {"agree": 3, "disagree": 0}, "on_each_pair's_order": {"agree": 3, "disagree": 0}, "mean_difference": 0.0733, "mean_absolute_difference_as_percent_of_the_mean_size": 5.2, "mean_absolute_difference_in_changes_between_members_as_percent_of_their_mean_size": 12.1}, "rev-vdW-DF2 against r²SCAN+rVV10": {"on_each_member's_sign": {"agree": 3, "disagree": 0}, "on_each_pair's_order": {"agree": 3, "disagree": 0}, "mean_difference": -0.04, "mean_absolute_difference_as_percent_of_the_mean_size": 2.8, "mean_absolute_difference_in_changes_between_members_as_percent_of_their_mean_size": 15.2}, "CCSD(T) on a cluster against r²SCAN+rVV10": {"on_each_member's_sign": {"agree": 3, "disagree": 0}, "on_each_pair's_order": {"agree": 2, "disagree": 0, "too_close_to_tell": 1}, "mean_difference": 0.173, "mean_absolute_difference_as_percent_of_the_mean_size": 12.2, "mean_absolute_difference_in_changes_between_members_as_percent_of_their_mean_size": 45.5}, "RPBE against r²SCAN+rVV10": {"on_each_member's_sign": {"agree": 3, "disagree": 0}, "on_each_pair's_order": {"agree": 3, "disagree": 0}, "mean_difference": 0.18, "mean_absolute_difference_as_percent_of_the_mean_size": 12.7, "mean_absolute_difference_in_changes_between_members_as_percent_of_their_mean_size": 36.4}, "ωB97M-V on a cluster against r²SCAN+rVV10": {"on_each_member's_sign": {"agree": 3, "disagree": 0}, "on_each_pair's_order": {"agree": 2, "disagree": 0, "too_close_to_tell": 1}, "mean_difference": 0.06, "mean_absolute_difference_as_percent_of_the_mean_size": 4.7, "mean_absolute_difference_in_changes_between_members_as_percent_of_their_mean_size": 42.4}}}, {"quantity": "the largest rise on the whole way from the reactants to the products, any desorption included, in eV", "methods_and_checks": ["Plane-wave PAW DFT on slabs in VASP 6.6.1, with no zero-point terms. A learned potential proposed the structures, r²SCAN+rVV10 converged them, and any other method is a single point on those. Where 17 saddles from the same search were set against experiments, mostly for small molecules on silicon and metals, r²SCAN+rVV10's energy from the gas was off by 0.38 eV on average (70% of their mean size), and too low in 16. Against seven measured activation energies of eliminations from silanes, halodisilanes and germanes in the gas, r²SCAN+rVV10 with zero-point terms was off by 0.18 eV on average (8%), and missed our mark on the changes between like reactions (0.28 eV off, or about 100% of their mean size). On those molecules ωB97M-V (7%) and CCSD(T) (5%) met our marks. The highest step of one atom's removal didn't predict the measured activation energies of eight whole etches of Si and SiO₂, and missed our mark. Three of those, all by halogens or their atoms, had a stage for which no path to a stable product was found, and the other five were off by 0.8 eV on average (about 80%). These checks, and any counts of repeated searches, are from calculations in our DFT code, another code. The quickest 26 of 28 steps that were searched afresh in both codes had the same sort of outcome, though in one a search found only a part of the path. Their r²SCAN+rVV10 barriers and other energies differed by a mean 0.018 eV (under 2%), and by at most 0.05 eV but for two reaction energies (0.13 and 0.28 eV), whose searches probably found different products. The other 2 weren't compared. RPBE has no dispersion term, so can put a state that dispersion binds, as it does a large adsorbed molecule, far too high. The methods' agreement is therefore also counted without it. A value “on a cluster” is a hybrid's on the slab, corrected to the named method on a cluster that is cut from it, and so isn't independent of that hybrid's."], "members": [{"member": "HCl", "note": "Its own record lists a doubt. In its adsorbed complex a proton is shared or has passed to a base.", "r²SCAN+rVV10": 1.62, "CCSD(T) on a cluster": 1.71, "HSE06-D3(BJ)": 1.67, "rev-vdW-DF2": 1.56, "RPBE": 1.74, "ωB97M-V on a cluster": 1.61}, {"member": "HF", "note": "Its own record lists a doubt.", "r²SCAN+rVV10": 1.35, "CCSD(T) on a cluster": 1.54, "HSE06-D3(BJ)": 1.44, "rev-vdW-DF2": 1.34, "RPBE": 1.59, "ωB97M-V on a cluster": 1.41}, {"member": "H₂O", "note": "Its own record lists a doubt.", "r²SCAN+rVV10": 1.29, "CCSD(T) on a cluster": 1.53, "HSE06-D3(BJ)": 1.37, "rev-vdW-DF2": 1.24, "RPBE": 1.47, "ωB97M-V on a cluster": 1.42}], "agreement": {"margin": 0.03, "all methods but CCSD(T) on a cluster and RPBE and ωB97M-V on a cluster": {"on_each_member's_sign": {"agree": 3, "disagree": 0}, "on_each_pair's_order": {"agree": 3, "disagree": 0}}, "all methods": {"on_each_member's_sign": {"agree": 3, "disagree": 0}, "on_each_pair's_order": {"agree": 2, "disagree": 0, "too_close_to_tell": 1}}, "HSE06-D3(BJ) against r²SCAN+rVV10": {"on_each_member's_sign": {"agree": 3, "disagree": 0}, "on_each_pair's_order": {"agree": 3, "disagree": 0}, "mean_difference": 0.0733, "mean_absolute_difference_as_percent_of_the_mean_size": 5.2, "mean_absolute_difference_in_changes_between_members_as_percent_of_their_mean_size": 12.1}, "rev-vdW-DF2 against r²SCAN+rVV10": {"on_each_member's_sign": {"agree": 3, "disagree": 0}, "on_each_pair's_order": {"agree": 3, "disagree": 0}, "mean_difference": -0.04, "mean_absolute_difference_as_percent_of_the_mean_size": 2.8, "mean_absolute_difference_in_changes_between_members_as_percent_of_their_mean_size": 15.2}, "CCSD(T) on a cluster against r²SCAN+rVV10": {"on_each_member's_sign": {"agree": 3, "disagree": 0}, "on_each_pair's_order": {"agree": 2, "disagree": 0, "too_close_to_tell": 1}, "mean_difference": 0.173, "mean_absolute_difference_as_percent_of_the_mean_size": 12.2, "mean_absolute_difference_in_changes_between_members_as_percent_of_their_mean_size": 45.5}, "RPBE against r²SCAN+rVV10": {"on_each_member's_sign": {"agree": 3, "disagree": 0}, "on_each_pair's_order": {"agree": 3, "disagree": 0}, "mean_difference": 0.18, "mean_absolute_difference_as_percent_of_the_mean_size": 12.7, "mean_absolute_difference_in_changes_between_members_as_percent_of_their_mean_size": 36.4}, "ωB97M-V on a cluster against r²SCAN+rVV10": {"on_each_member's_sign": {"agree": 3, "disagree": 0}, "on_each_pair's_order": {"agree": 2, "disagree": 0, "too_close_to_tell": 1}, "mean_difference": 0.06, "mean_absolute_difference_as_percent_of_the_mean_size": 4.7, "mean_absolute_difference_in_changes_between_members_as_percent_of_their_mean_size": 42.4}}}, {"quantity": "the saddle's energy from the gas, in eV", "methods_and_checks": ["Plane-wave PAW DFT on slabs in VASP 6.6.1, with no zero-point terms. A learned potential proposed the structures, r²SCAN+rVV10 converged them, and any other method is a single point on those. Where 17 saddles from the same search were set against experiments, mostly for small molecules on silicon and metals, r²SCAN+rVV10's energy from the gas was off by 0.38 eV on average (70% of their mean size), and too low in 16. Against seven measured activation energies of eliminations from silanes, halodisilanes and germanes in the gas, r²SCAN+rVV10 with zero-point terms was off by 0.18 eV on average (8%), and missed our mark on the changes between like reactions (0.28 eV off, or about 100% of their mean size). On those molecules ωB97M-V (7%) and CCSD(T) (5%) met our marks. The highest step of one atom's removal didn't predict the measured activation energies of eight whole etches of Si and SiO₂, and missed our mark. Three of those, all by halogens or their atoms, had a stage for which no path to a stable product was found, and the other five were off by 0.8 eV on average (about 80%). These checks, and any counts of repeated searches, are from calculations in our DFT code, another code. The quickest 26 of 28 steps that were searched afresh in both codes had the same sort of outcome, though in one a search found only a part of the path. Their r²SCAN+rVV10 barriers and other energies differed by a mean 0.018 eV (under 2%), and by at most 0.05 eV but for two reaction energies (0.13 and 0.28 eV), whose searches probably found different products. The other 2 weren't compared. RPBE has no dispersion term, so can put a state that dispersion binds, as it does a large adsorbed molecule, far too high. The methods' agreement is therefore also counted without it. A value “on a cluster” is a hybrid's on the slab, corrected to the named method on a cluster that is cut from it, and so isn't independent of that hybrid's."], "members": [{"member": "HCl", "note": "Its own record lists a doubt. In its adsorbed complex a proton is shared or has passed to a base.", "r²SCAN+rVV10": 0.92, "CCSD(T) on a cluster": 1.2, "HSE06-D3(BJ)": 0.99, "rev-vdW-DF2": 0.91, "RPBE": 1.45, "ωB97M-V on a cluster": 1.07}, {"member": "HF", "note": "Its own record lists a doubt.", "r²SCAN+rVV10": 0.69, "CCSD(T) on a cluster": 0.98, "HSE06-D3(BJ)": 0.87, "rev-vdW-DF2": 0.75, "RPBE": 1.29, "ωB97M-V on a cluster": 0.81}, {"member": "H₂O", "note": "Its own record lists a doubt.", "r²SCAN+rVV10": 0.79, "CCSD(T) on a cluster": 1.1, "HSE06-D3(BJ)": 0.93, "rev-vdW-DF2": 0.8, "RPBE": 1.39, "ωB97M-V on a cluster": 0.98}], "agreement": {"margin": 0.03, "all methods but CCSD(T) on a cluster and RPBE and ωB97M-V on a cluster": {"on_each_member's_sign": {"agree": 3, "disagree": 0}, "on_each_pair's_order": {"agree": 3, "disagree": 0}}, "all methods": {"on_each_member's_sign": {"agree": 3, "disagree": 0}, "on_each_pair's_order": {"agree": 3, "disagree": 0}}, "HSE06-D3(BJ) against r²SCAN+rVV10": {"on_each_member's_sign": {"agree": 3, "disagree": 0}, "on_each_pair's_order": {"agree": 3, "disagree": 0}, "mean_difference": 0.13, "mean_absolute_difference_as_percent_of_the_mean_size": 16.2, "mean_absolute_difference_in_changes_between_members_as_percent_of_their_mean_size": 47.8}, "rev-vdW-DF2 against r²SCAN+rVV10": {"on_each_member's_sign": {"agree": 3, "disagree": 0}, "on_each_pair's_order": {"agree": 3, "disagree": 0}, "mean_difference": 0.02, "mean_absolute_difference_as_percent_of_the_mean_size": 3.3, "mean_absolute_difference_in_changes_between_members_as_percent_of_their_mean_size": 30.4}, "CCSD(T) on a cluster against r²SCAN+rVV10": {"on_each_member's_sign": {"agree": 3, "disagree": 0}, "on_each_pair's_order": {"agree": 3, "disagree": 0}, "mean_difference": 0.293, "mean_absolute_difference_as_percent_of_the_mean_size": 36.7, "mean_absolute_difference_in_changes_between_members_as_percent_of_their_mean_size": 13.0}, "RPBE against r²SCAN+rVV10": {"on_each_member's_sign": {"agree": 3, "disagree": 0}, "on_each_pair's_order": {"agree": 3, "disagree": 0}, "mean_difference": 0.577, "mean_absolute_difference_as_percent_of_the_mean_size": 72.1, "mean_absolute_difference_in_changes_between_members_as_percent_of_their_mean_size": 30.4}, "ωB97M-V on a cluster against r²SCAN+rVV10": {"on_each_member's_sign": {"agree": 3, "disagree": 0}, "on_each_pair's_order": {"agree": 3, "disagree": 0}, "mean_difference": 0.153, "mean_absolute_difference_as_percent_of_the_mean_size": 19.2, "mean_absolute_difference_in_changes_between_members_as_percent_of_their_mean_size": 30.4}}}, {"quantity": "the adsorption energy, in eV", "methods_and_checks": ["Plane-wave PAW DFT on slabs in VASP 6.6.1, with no zero-point terms. A learned potential proposed the structures, r²SCAN+rVV10 converged them, and any other method is a single point on those. Where 17 saddles from the same search were set against experiments, mostly for small molecules on silicon and metals, r²SCAN+rVV10's energy from the gas was off by 0.38 eV on average (70% of their mean size), and too low in 16. Against seven measured activation energies of eliminations from silanes, halodisilanes and germanes in the gas, r²SCAN+rVV10 with zero-point terms was off by 0.18 eV on average (8%), and missed our mark on the changes between like reactions (0.28 eV off, or about 100% of their mean size). On those molecules ωB97M-V (7%) and CCSD(T) (5%) met our marks. The highest step of one atom's removal didn't predict the measured activation energies of eight whole etches of Si and SiO₂, and missed our mark. Three of those, all by halogens or their atoms, had a stage for which no path to a stable product was found, and the other five were off by 0.8 eV on average (about 80%). These checks, and any counts of repeated searches, are from calculations in our DFT code, another code. The quickest 26 of 28 steps that were searched afresh in both codes had the same sort of outcome, though in one a search found only a part of the path. Their r²SCAN+rVV10 barriers and other energies differed by a mean 0.018 eV (under 2%), and by at most 0.05 eV but for two reaction energies (0.13 and 0.28 eV), whose searches probably found different products. The other 2 weren't compared. RPBE has no dispersion term, so can put a state that dispersion binds, as it does a large adsorbed molecule, far too high. The methods' agreement is therefore also counted without it. A value “on a cluster” is a hybrid's on the slab, corrected to the named method on a cluster that is cut from it, and so isn't independent of that hybrid's."], "members": [{"member": "HCl", "note": "Its own record lists a doubt. In its adsorbed complex a proton is shared or has passed to a base.", "r²SCAN+rVV10": -0.7, "CCSD(T) on a cluster": -0.51, "HSE06-D3(BJ)": -0.69, "rev-vdW-DF2": -0.65, "RPBE": -0.29, "ωB97M-V on a cluster": -0.55}, {"member": "HF", "note": "Its own record lists a doubt.", "r²SCAN+rVV10": -0.66, "CCSD(T) on a cluster": -0.57, "HSE06-D3(BJ)": -0.57, "rev-vdW-DF2": -0.59, "RPBE": -0.3, "ωB97M-V on a cluster": -0.6}, {"member": "H₂O", "note": "Its own record lists a doubt.", "r²SCAN+rVV10": -0.5, "CCSD(T) on a cluster": -0.43, "HSE06-D3(BJ)": -0.45, "rev-vdW-DF2": -0.44, "RPBE": -0.08, "ωB97M-V on a cluster": -0.44}], "agreement": {"margin": 0.03, "all methods but CCSD(T) on a cluster and RPBE and ωB97M-V on a cluster": {"on_each_member's_sign": {"agree": 3, "disagree": 0}, "on_each_pair's_order": {"agree": 3, "disagree": 0}}, "all methods": {"on_each_member's_sign": {"agree": 3, "disagree": 0}, "on_each_pair's_order": {"agree": 2, "disagree": 1}}, "HSE06-D3(BJ) against r²SCAN+rVV10": {"on_each_member's_sign": {"agree": 3, "disagree": 0}, "on_each_pair's_order": {"agree": 3, "disagree": 0}, "mean_difference": 0.05, "mean_absolute_difference_as_percent_of_the_mean_size": 8.1, "mean_absolute_difference_in_changes_between_members_as_percent_of_their_mean_size": 40.0}, "rev-vdW-DF2 against r²SCAN+rVV10": {"on_each_member's_sign": {"agree": 3, "disagree": 0}, "on_each_pair's_order": {"agree": 3, "disagree": 0}, "mean_difference": 0.06, "mean_absolute_difference_as_percent_of_the_mean_size": 9.7, "mean_absolute_difference_in_changes_between_members_as_percent_of_their_mean_size": 10.0}, "CCSD(T) on a cluster against r²SCAN+rVV10": {"on_each_member's_sign": {"agree": 3, "disagree": 0}, "on_each_pair's_order": {"agree": 2, "disagree": 1}, "mean_difference": 0.117, "mean_absolute_difference_as_percent_of_the_mean_size": 18.8, "mean_absolute_difference_in_changes_between_members_as_percent_of_their_mean_size": 60.0}, "RPBE against r²SCAN+rVV10": {"on_each_member's_sign": {"agree": 3, "disagree": 0}, "on_each_pair's_order": {"agree": 2, "disagree": 0, "too_close_to_tell": 1}, "mean_difference": 0.397, "mean_absolute_difference_as_percent_of_the_mean_size": 64.0, "mean_absolute_difference_in_changes_between_members_as_percent_of_their_mean_size": 30.0}, "ωB97M-V on a cluster against r²SCAN+rVV10": {"on_each_member's_sign": {"agree": 3, "disagree": 0}, "on_each_pair's_order": {"agree": 2, "disagree": 1}, "mean_difference": 0.09, "mean_absolute_difference_as_percent_of_the_mean_size": 14.5, "mean_absolute_difference_in_changes_between_members_as_percent_of_their_mean_size": 45.0}}}, {"quantity": "the reaction energy, in eV", "methods_and_checks": ["Plane-wave PAW DFT on slabs in VASP 6.6.1, with no zero-point terms. A learned potential proposed the structures, r²SCAN+rVV10 converged them, and any other method is a single point on those. Where 17 saddles from the same search were set against experiments, mostly for small molecules on silicon and metals, r²SCAN+rVV10's energy from the gas was off by 0.38 eV on average (70% of their mean size), and too low in 16. Against seven measured activation energies of eliminations from silanes, halodisilanes and germanes in the gas, r²SCAN+rVV10 with zero-point terms was off by 0.18 eV on average (8%), and missed our mark on the changes between like reactions (0.28 eV off, or about 100% of their mean size). On those molecules ωB97M-V (7%) and CCSD(T) (5%) met our marks. The highest step of one atom's removal didn't predict the measured activation energies of eight whole etches of Si and SiO₂, and missed our mark. Three of those, all by halogens or their atoms, had a stage for which no path to a stable product was found, and the other five were off by 0.8 eV on average (about 80%). These checks, and any counts of repeated searches, are from calculations in our DFT code, another code. The quickest 26 of 28 steps that were searched afresh in both codes had the same sort of outcome, though in one a search found only a part of the path. Their r²SCAN+rVV10 barriers and other energies differed by a mean 0.018 eV (under 2%), and by at most 0.05 eV but for two reaction energies (0.13 and 0.28 eV), whose searches probably found different products. The other 2 weren't compared. RPBE has no dispersion term, so can put a state that dispersion binds, as it does a large adsorbed molecule, far too high. The methods' agreement is therefore also counted without it. A value “on a cluster” is a hybrid's on the slab, corrected to the named method on a cluster that is cut from it, and so isn't independent of that hybrid's."], "members": [{"member": "HCl", "note": "Its own record lists a doubt. In its adsorbed complex a proton is shared or has passed to a base. It's to the lowest product found, which is at another bond or site than the path. The path's own is +0.49 eV in r²SCAN+rVV10.", "r²SCAN+rVV10": 0.02, "HSE06-D3(BJ)": 0.02, "rev-vdW-DF2": 0.01, "RPBE": 0.3}, {"member": "HF", "note": "Its own record lists a doubt. It's to the lowest product found, which is at another bond or site than the path. The path's own is -0.22 eV in r²SCAN+rVV10.", "r²SCAN+rVV10": -0.5, "HSE06-D3(BJ)": -0.4, "rev-vdW-DF2": -0.44, "RPBE": -0.27}, {"member": "H₂O", "note": "Its own record lists a doubt. It's to the lowest product found, which is at another bond or site than the path. The path's own is +0.02 eV in r²SCAN+rVV10.", "r²SCAN+rVV10": -0.43, "HSE06-D3(BJ)": -0.33, "rev-vdW-DF2": -0.37, "RPBE": 0.01}], "agreement": {"margin": 0.03, "all methods but RPBE": {"on_each_member's_sign": {"agree": 2, "disagree": 0, "too_close_to_tell": 1}, "on_each_pair's_order": {"agree": 3, "disagree": 0}}, "all methods": {"on_each_member's_sign": {"agree": 1, "disagree": 0, "too_close_to_tell": 2}, "on_each_pair's_order": {"agree": 3, "disagree": 0}}, "HSE06-D3(BJ) against r²SCAN+rVV10": {"on_each_member's_sign": {"agree": 2, "disagree": 0, "too_close_to_tell": 1}, "on_each_pair's_order": {"agree": 3, "disagree": 0}, "mean_difference": 0.0667, "mean_absolute_difference_as_percent_of_the_mean_size": 21.1, "mean_absolute_difference_in_changes_between_members_as_percent_of_their_mean_size": 19.2}, "rev-vdW-DF2 against r²SCAN+rVV10": {"on_each_member's_sign": {"agree": 2, "disagree": 0, "too_close_to_tell": 1}, "on_each_pair's_order": {"agree": 3, "disagree": 0}, "mean_difference": 0.0367, "mean_absolute_difference_as_percent_of_the_mean_size": 13.7, "mean_absolute_difference_in_changes_between_members_as_percent_of_their_mean_size": 13.5}, "RPBE against r²SCAN+rVV10": {"on_each_member's_sign": {"agree": 1, "disagree": 0, "too_close_to_tell": 2}, "on_each_pair's_order": {"agree": 3, "disagree": 0}, "mean_difference": 0.317, "mean_absolute_difference_as_percent_of_the_mean_size": 100.0, "mean_absolute_difference_in_changes_between_members_as_percent_of_their_mean_size": 40.4}}}]}